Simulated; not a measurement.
{"formula": "RbMgH3", "space_group": "P6_3/mmc", "property": "large polarons", "method": {"name": "r²SCAN, by Fröhlich's model and Feynman's solution of it, from the band masses, the Born charges and the vibrations at Γ", "program": "dft", "known_error": "In our tests on six simple semiconductors and halides, the electrons' coupling lay within 20% of the value that follows from measurements in five (listed by Devreese, arXiv:cond-mat/0004497) and was half of it in CuCl (whose measured phonon we took from memory), and holes, edges of d or f bands and compounds of Pb, Bi or Po weren't tested."}, "notes": ["Masses are in electron masses, at the polar phonons' energy from each band edge, and α is the Fröhlich coupling. The model leaves out short-range forces, which can trap a carrier whatever its α.", "The remaining notes are on the crystal's structure and ground state.", "The gap in r²SCAN is typically 20 to 30% too narrow, by our tests."], "structure": {"cell": {"a": 5.885, "c": 14.271}, "sites": [["Rb", "2b", 0, 0, 0.25], ["Rb", "4f", "1/3", "2/3", 0.0956], ["Mg", "2a", 0, 0, 0], ["Mg", "4f", "1/3", "2/3", 0.654], ["H", "6h", 0.5239, 0.0478, 0.25], ["H", "12k", 0.166, 0.332, 0.5798]], "relaxed_in": "r²SCAN", "starting_structure": "a calculated one from the Materials Project"}, "values": {"electron_frohlich_coupling": 1.21, "electron_polaron_binding_meV": 150, "electron_polaron_mass_m_e": 0.52, "hole_frohlich_coupling": 1.91, "hole_polaron_binding_meV": 239, "hole_polaron_mass_m_e": 1.6, "mean_longitudinal_polar_phonon_meV": 122}, "ground_state": {"method": "r²SCAN", "program": "dft", "energy_above_hull_meV_per_atom": 0, "magnetic_order": "none"}, "notes_on_the_results": {"notes": ["ε∞ is 3.29 and ε₀ is 7.92, and 1/ε∞ − 1/ε₀, as a mean over directions, is 0.178. The longitudinal polar modes that screen most lie between 109 and 146 meV.", "Electrons, at Γ: the conductivity mass is 0.42, and α uses ⟨√m⟩² = 0.41. Summed over the polar modes, α is 1.21, and with a mean phonon of 122 meV the length √(ħ/2mω) is 8.8 Å. The polaron is bound by 150 meV, and its mass is 0.52.", "Holes, at M: the conductivity mass is 1.1, and α uses ⟨√m⟩² = 1.0. Summed over the polar modes, α is 1.91, and with a mean phonon of 122 meV the length √(ħ/2mω) is 5.6 Å. That is only a few atomic spacings, so the model's values are rough. The polaron is bound by 239 meV, and its mass is 1.6. By direction and band, the masses run from about 0.68 to 2.2 or more, so one mass stands for them only roughly.", "Each band within 0.12 eV of an edge is calculated out to 0.4 Å⁻¹ from it, and interpolated smoothly between the calculated directions. The conductivity mass is from the carriers' mean squared speed in those bands, by Boltzmann's weights. Their kT is set to two fifths of the phonons' energy, so that a parabolic band's current would be carried at that energy.", "For the coupling and the range of masses, a band is taken as a parabola in each direction, which understates α and the polaron's mass where it flattens further out. Where it doesn't reach the phonons' energy, the parabola is fitted where it comes nearest to that, and is rough. In the coupling, a split-off band counts by its Boltzmann factor at 300 K, or is left out if it's over 0.04 eV away and flat in some direction. A polaron's mass is the conductivity mass times the factor that Feynman's whole solution gives for the ellipsoid that best fits its band."]}, "run_times": {"this_property": ["r²SCAN DFPT Γ-point phonons, permittivity and Born charges with their ground state (30 atoms, 32 k-points, further k-points of its own for the field's response): 38 s on 16 vCPUs (AMD EPYC).", "r²SCAN single point with band energies, 2 runs (30 atoms, 32 k-points): 7 s (bands at 42 k-points) and 10 s (bands at 49 k-points) on 16 vCPUs (AMD EPYC).", "Together these used 15 vCPU-minutes."]}}